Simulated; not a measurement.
{"formula": "Ni2ZrSn", "space_group": "Fm-3m", "property": "relaxed structure and ground state", "method": {"name": "r²SCAN", "program": "dft", "spin_orbit_shift_from": {"band gap": "r²SCAN+SOC", "formation energy": "r²SCAN+SOC"}, "in_general": "The crystal is relaxed with density functional theory in a plane-wave PAW code, using r²SCAN, a meta-GGA functional, with spin. DFT starts from a learned potential's guess (PET-MAD or PET-OMat) where that lies near the starting structure, and from the starting structure too where the guess goes far. A few collinear magnetic orders are tried wherever a moment survives, and the relaxation keeps the starting symmetry unless such an order lowers it. All this is at 0 K, for perfectly ordered crystals, without zero-point energy, spin–orbit coupling, a Hubbard U or long-range dispersion forces.", "caveats": ["Grey tin, the reference for Sn, really lies about 0.02 eV per atom below white tin, the metal (Mehl et al., arXiv:2010.07168), and r²SCAN makes that 0.13. So a metal's formation energy can be about 0.1 eV too high for each Sn atom, as our fit to measured intermetallics also finds, with a wide scatter. That changes its energy above competing phases only as far as elemental Sn is one of those competing phases."]}, "notes": ["Grey tin, the reference for Sn, really lies about 0.02 eV per atom below white tin, the metal (Mehl et al., arXiv:2010.07168), and r²SCAN makes that 0.13. So a metal's formation energy can be about 0.1 eV too high for each Sn atom, as our fit to measured intermetallics also finds, with a wide scatter. That changes its energy above competing phases only as far as elemental Sn is one of those competing phases."], "structure": {"cell": {"a": 6.264}, "sites": [["Ni", "8c", 0.25, 0.25, 0.25], ["Zr", "4a", 0, 0, 0], ["Sn", "4b", 0.5, 0.5, 0.5]], "relaxed_in": "r²SCAN", "starting_structure": "a measured one from the Crystallography Open Database", "before_relaxation": {"space_group": "Fm-3m", "cell": {"a": 6.276}, "sites": [["Ni", "8c", 0.25, 0.25, 0.25], ["Zr", "4a", 0, 0, 0], ["Sn", "4b", 0.5, 0.5, 0.5]]}}, "values": {"volume_Å3_per_atom": 15.36, "density_g_per_cm3": 8.85, "formation_energy_eV_per_atom": -0.495, "cohesive_energy_eV_per_atom": 5.06, "band_gap_eV": 0.0, "formation_energy_with_spin_orbit_eV_per_atom": -0.494, "band_gap_with_spin_orbit_eV": 0.0, "magnetic_order": "none"}, "measured": ["Measured at an unlisted temperature: a = 6.276 Å (Journal of Magnetism and Magnetic Materials 30, 374, 1983; COD 1539558). The relaxed volume is 0.6% smaller."], "notes_on_the_results": {"notes": ["Relaxed Ni₂ZrSn: space group Fm-3m, 4 atoms in the primitive cell, 15.36 Å³ per atom, 8.85 g/cm³", "Neighbours: Ni has 4 Sn at 2.71 Å, 4 Zr at 2.71 Å and 6 Ni at 3.13 Å. Zr has 8 Ni at 2.71 Å and 6 Sn at 3.13 Å. Sn has 8 Ni at 2.71 Å and 6 Zr at 3.13 Å.", "Formation energy: −0.495 eV per atom, from ferromagnetic fcc Ni (space group Fm-3m), ω-Zr (space group P6/mmm, lower in r²SCAN than its usual form) and grey Sn (space group Fd-3m).", "Magnetism: no moments. No lower state came from starting with parallel spins.", "Band gap (r²SCAN): none, so it is a metal. The density of states at the Fermi level, averaged over about 0.1 eV, is 0.51 per eV per atom.", "In r²SCAN it is a metal with spin–orbit coupling and without it. The coupling hardly changes the density of states at the Fermi level.", "In r²SCAN the coupling raises the formation energy by 0.001 eV per atom, to −0.494."]}, "run_times": {"this_calculation": ["r²SCAN single point, 4 runs (4 atoms): from 3 s (5×5×5 k-mesh, spin-polarised) to 3 s (8×8×8 k-mesh, spin-polarised, light settings) on 4 vCPUs (AMD EPYC), summing to 12 s.", "r²SCAN relaxation, 2 runs (4 atoms): 4 s (9×9×9 k-mesh, 5 steps) and 7 s (15×15×15 k-mesh, 4 steps) on 4 vCPUs (AMD EPYC).", "r²SCAN single point with band energies (4 atoms, 9×9×9 k-mesh, bands at 132 k-points): 4 s on 4 vCPUs (AMD EPYC).", "r²SCAN single point with density of states (4 atoms, 13×13×13 k-mesh): 4 s on 4 vCPUs (AMD EPYC).", "r²SCAN+SOC single point with density of states (4 atoms, 13×13×13 k-mesh): 6 s on 16 vCPUs (AMD EPYC).", "Together these used 3.7 vCPU-minutes."]}}